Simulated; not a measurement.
{"formula": "CaAuIn4", "space_group": "Cmcm", "property": "relaxed structure and formation energy", "method": {"name": "r²SCAN", "program": "our DFT code", "known_error": "On alloys and other crystals with few anions or none in our tests, it missed measured formation enthalpies by 0.05 eV per atom and volumes by 1.5% on average. Its competing phases and elements may have used any of our builds. Put on one zero, their energies agreed within 0.13 meV per atom in nine of ten, but about one magnetic run in fifty ended in another state."}, "notes": ["The values with spin–orbit coupling rest on a further run, with no atom moved. All the others leave it out. In our tests on six compounds, our DFT code and VASP differed by 0.01 eV per atom on average in the coupling's effect on the formation energy.", "The hull is built from a list of measured and predicted phases of these elements, in the same method. Most of those were relaxed by a learned potential and then loosely by DFT, which in a few left the potential's cell as it was.", "In our tests the cohesive energies of 22 transition metals missed by 0.4 eV per atom on average, and a compound carries its elements' errors in proportion.", "The states at the Fermi level are averaged over about 0.1 eV.", "A label such as In1 counts that element's sites, in the structure's order.", "The formation energy is relative to fcc Ca, fcc Au and tetragonal In."], "structure": {"cell": {"a": 4.548, "b": 16.798, "c": 7.71}, "sites": [["Ca", "4c", 0, 0.3705, 0.25], ["Au", "4c", 0, 0.7269, 0.25], ["In", "4a", 0, 0, 0], ["In", "4c", 0, 0.5599, 0.25], ["In", "8f", 0, 0.1784, 0.0491]], "relaxed_in": "r²SCAN", "before_relaxation": {"source": "a calculated one from the Alexandria database", "space_group": "P2_1/m", "cell": {"a": 4.616, "b": 7.731, "c": 8.786, "beta": 104.46}, "sites": [["Ca", "2e", 0.3648, 0.25, 0.7402], ["Au", "2e", 0.7286, 0.25, 0.4539], ["In", "2a", 0, 0, 0], ["In", "2e", 0.559, 0.25, 0.1186], ["In", "4f", 0.1806, 0.0487, 0.3557]]}}, "values": {"formation_energy_eV_per_atom": -0.433, "energy_above_hull_meV_per_atom": 20, "cohesive_energy_eV_per_atom": 2.95, "band_gap_eV": 0.0, "states_at_fermi_level_per_eV_per_atom": 0.25, "unenhanced_sommerfeld_coefficient_mJ_per_K2_per_mol_of_atoms": 0.59, "density_g_per_cm3": 7.85, "volume_Å3_per_atom": 24.54, "magnetic_order": "none", "formation_energy_with_spin_orbit_eV_per_atom": -0.444, "band_gap_with_spin_orbit_eV": 0.0, "states_at_fermi_level_with_spin_orbit_per_eV_per_atom": 0.25, "dimensions_of_bonding": 3, "is_polar": false, "nearest_neighbours_Å": {"Au–In": 2.8, "In–In": 3.02, "Ca–In": 3.18}, "neighbours": {"Ca": "11 In at 3.18 to 3.69 Å and 2 Au at 3.31 Å", "Au": "7 In (2 at 2.80, 1 at 2.81 and 4 at 2.87 Å) and 2 Ca at 3.31 Å", "In1": "6 In (2 at 3.02 and 4 at 3.15 Å) and 4 Ca at 3.69 Å", "In2": "1 Au at 2.81 Å, 8 In (4 at 3.15 and 4 at 3.40 Å) and 1 Ca at 3.18 Å", "In3": "3 Au (1 at 2.80 and 2 at 2.87 Å), 6 In (1 at 3.02, 1 at 3.10 and 4 at 3.40 Å) and 3 Ca (2 at 3.34 and 1 at 3.58 Å)"}, "lowest_mixture_of_other_formulas": [{"formula": "AuIn2", "space_group": "Fm-3m", "share_of_atoms": 0.5, "formation_energy_eV_per_atom": -0.312, "structure_is_from": "the Materials Project"}, {"formula": "CaIn2", "space_group": "P6_3/mmc", "share_of_atoms": 0.5, "formation_energy_eV_per_atom": -0.594, "structure_is_from": "the Materials Project"}], "energy_above_that_mixture_meV_per_atom": 20}, "notes_on_the_results": {"notes": ["DFT reaches this structure both by itself and after a learned potential has taken the relaxation's first steps. No distortion of lower symmetry was looked for, except any that an order of spins or orbitals brings, so the crystal may be unstable against one.", "The crystal's relaxation began in space group P2_1/m with 12 atoms in the primitive cell, and ended within 0.03 Å of the higher symmetry of space group Cmcm.", "Another structure of this formula, one from Alexandria in space group P2_1/m, is level with the crystal, and has nearly the same volume.", "No moments survive from a start with parallel spins."]}, "run_times": {"relaxation_and_ground_state": ["The learned potential PET-MAD, first guess at the structure, which DFT may not use (12 atoms): 13 s on 4 vCPUs (Intel Xeon).", "Our DFT code, r²SCAN single point, 3 runs (12 atoms): from 18 s (112 k-points, light settings) to 27 s (45 k-points, spin-polarised) on 4 vCPUs (AMD EPYC), summing to 65 s.", "Our DFT code, r²SCAN single point (12 atoms, 112 k-points, spin-polarised, light settings): 10 s on 16 vCPUs (AMD EPYC).", "Our DFT code, r²SCAN relaxation, 3 runs (12 atoms): from 9 s (54 k-points, 4 steps) to 28 s (330 k-points, 4 steps) on 16 vCPUs (AMD EPYC), summing to 58 s.", "Our DFT code, r²SCAN single point with band energies (12 atoms, 160 k-points, bands at 218 k-points): 20 s on 16 vCPUs (AMD EPYC).", "Our DFT code, r²SCAN single point with density of states (12 atoms, 72 k-points, 576-point k-mesh for the density of states): 12 s on 16 vCPUs (AMD EPYC).", "Our DFT code, r²SCAN+SOC single point with density of states (12 atoms, 72 k-points, 576-point k-mesh for the density of states): 83 s on 16 vCPUs (Intel Xeon).", "Together these used 54 vCPU-minutes."]}}